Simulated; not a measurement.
{"formula": "Cu2HgSnTe3S", "space_group": "Cm", "property": "vacancy", "of": {"defect": "Hg vacancy", "charge": 0}, "method": {"name": "r²SCAN+rVV10 supercell, relaxed in a fixed cell", "program": "dft", "known_error": "In 25 pure metals the vacancy's energy was 0.3 eV from the measured one on average and up to 1.1 eV off; no alloy or metallic compound was checked, and of magnetic compounds only two oxides, whose O vacancies were 0.3 and 0.9 eV too high."}, "notes": ["It is in a supercell of 48 atoms that repeats every 11.3 Å.", "In the compound the chemical potential of Hg is at most its element's, and wherever it is lower, the vacancy costs less by as much.", "The values leave out spin–orbit coupling.", "The remaining notes are on the crystal's structure and ground state.", "r²SCAN+rVV10 puts Cu's and Ag's filled d levels too high, so such a compound's gap is typically 0.6 to 1.1 eV too narrow, and can close."], "caution": "Some of these results are doubtful; see the notes after them.", "values": {"formation_energy_with_its_atom_put_in_its_element_eV": 0.82, "the_same_with_no_atom_moved_eV": 1.2, "element_as": "solid Hg (space group R-3m)", "change_of_net_moment_muB": 0.0}, "structure": {"cell": {"a": 8.547, "b": 8.579, "c": 7.306, "beta": 125.2}, "sites": [["Cu", "4b", 0, 0.2237, 0], ["Hg", "2a", 0.4779, 0, 0.4662], ["Sn", "2a", 0.0054, 0, 0.4664], ["Te", "2a", 0.6053, 0, 0.1852], ["Te", "4b", 0.1349, 0.2475, 0.765], ["S", "2a", 0.1013, 0, 0.203]], "relaxed_in": "r²SCAN+rVV10", "starting_structure": "a calculated one from the Open Quantum Materials Database"}, "ground_state": {"method": "r²SCAN+rVV10", "program": "dft", "energy_above_hull_meV_per_atom": 35, "magnetic_order": "none"}, "notes_on_the_results": {"notes": ["Relaxing moves the nearest atoms: 1 S by 0.09 Å inwards; 3 Te by 0.29 Å inwards on average.", "The defect shifts the Fermi level of so small a cell, so the energy can lie 0.5 eV above a lone defect's.", "A learned potential (PET-OMat) gave DFT its first guess, and found no other low minimum by pushing the atoms around this vacancy."]}, "run_times": {"this_property": ["The learned potential PET-OMat, relaxations of a supercell with a vacancy (47 atoms, 1 defect position): 48 s on 16 vCPUs (Intel Xeon).", "r²SCAN+rVV10 relaxation in a fixed cell, 2 runs (12 k-points, 5 steps): 48 s (48 atoms) and 55 s (47 atoms) on 16 vCPUs (AMD EPYC).", "r²SCAN+rVV10 single point, 4 runs (47 atoms): from 32 s (12 k-points) to 4.0 min (5×5×5 k-mesh) on 16 vCPUs (AMD EPYC), summing to 7.0 min.", "r²SCAN+rVV10 single point, 2 runs (8 atoms): 25 s (72 k-points) and 3.8 min (750 k-points) on 4 vCPUs (Intel Xeon Platinum 8259CL).", "Together these used 2.8 vCPU-hours.", "Its runs, timed or not, include those on the perfect crystal, but not any shared ones behind its element's energy."]}}